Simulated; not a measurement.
{"formula": "BaLaF6", "space_group": "P-1", "property": "band gap and magnetic moments under pressure", "method": {"name": "r²SCAN, from cells of slightly less and more volume with the shape and atoms relaxed, at 0 K", "program": "dft", "known_error": "In our tests of r²SCAN on nine mostly stiff crystals without moments, the gap's dE/d ln V was on average 1.0 eV from the measured one and its dE/dP 7 meV per GPa, though a soft crystal's error per GPa can be many times that, and those tests say nothing of a magnet's slopes."}, "notes": ["The remaining notes are on the crystal's structure and ground state.", "Where the moments lie on non-metals, the gap in r²SCAN can be far narrower than a hybrid functional's.", "r²SCAN can choose the wrong magnetic order, or give one to a crystal that really has none."], "caution": "Some of these results are doubtful; see the notes after them.", "structure": {"cell": {"a": 7.652, "b": 8.663, "c": 8.643, "alpha": 104.46, "beta": 111.3, "gamma": 92.99}, "sites": [["Ba", "2i", 0.1729, 0.4302, 0.236], ["Ba", "2i", 0.3012, 0.3194, 0.7606], ["La", "2i", 0.2194, 0.9057, 0.249], ["La", "2i", 0.3436, 0.7997, 0.7664], ["F", "1a", 0, 0, 0], ["F", "1f", 0.5, 0, 0.5], ["F", "2i", 0.0382, 0.3322, 0.8906], ["F", "2i", 0.1187, 0.1576, 0.4102], ["F", "2i", -0.0993, -0.0141, 0.2874], ["F", "2i", 0.1305, 0.5569, 0.68], ["F", "2i", 0.1969, 0.7736, 0.4648], ["F", "2i", 0.1388, 0.8071, 0.9321], ["F", "2i", 0.4194, 0.5116, 0.5687], ["F", "2i", 0.3526, 0.1705, 0.2479], ["F", "2i", 0.4878, 0.0788, 0.873], ["F", "2i", 0.3544, 0.6748, 0.2109], ["F", "2i", 0.4803, 0.3792, 0.0947]], "relaxed_in": "r²SCAN", "starting_structure": "a guess, made by putting other elements into another crystal's structure, and relaxing or resizing it with learned potentials"}, "values": {"gap_slope_with_pressure_meV_per_GPa": null, "gap_slope_with_log_volume_eV": null, "least_direct_gap_slope_with_log_volume_eV": null, "log_moment_slope_with_log_volume": 0.01, "hydrostatic_bulk_modulus_GPa": 55.3}, "ground_state": {"method": "r²SCAN", "program": "dft", "energy_above_hull_meV_per_atom": 65, "band_gap_eV": 1.41, "magnetic_order": "ferromagnetic", "kind_of_order_is_decided_in_this_method": false}, "notes_on_the_results": {"notes": ["With 2% less and more volume (steps of 0.02 in ln V), and the shape and atoms relaxed, in the same magnetic order, the pressure changes by +1.22 and −0.99 GPa, which is a bulk modulus of 55.3 GPa. Each 1% of volume changes a by 0.31%, b by 0.27% and c by 0.50%, and the angles too.", "The r²SCAN gap changes by −21 meV when squeezed and by +5 meV when stretched. Those make no single slope. The squeezed side alone gives a dE/d ln V of 1.04 eV and the stretched side 0.24, and neither counts as a result.", "The least direct gap changes by −21 meV when squeezed and by +5 meV when stretched. Those make no single slope. The squeezed side alone gives a dE/d ln V of 1.05 eV and the stretched side 0.26, and neither counts as a result.", "The integral of the spin density's size, which is 0.14 μB per atom, changes by −0.02% when squeezed and by +0.03% when stretched, so d ln m/d ln V is 0.01. The net moment doesn't change.", "The remaining notes are on the crystal's structure and ground state.", "The crystal's relaxation moved far from the starting structure.", "The magnetic order is undecided, since the lowest states are too close to rank with confidence."]}, "run_times": {"this_property": ["r²SCAN relaxation in a fixed cell, 11 runs (32 atoms, 96 k-points, spin-polarised): from 3.1 min (6 steps) to 7.0 min (7 steps) on 16 vCPUs (Intel Xeon), summing to 59 min.", "r²SCAN single point with band energies, 3 runs (32 atoms, 96 k-points, bands at 53 k-points, spin-polarised): 67 s to 2.0 min each on 16 vCPUs (Intel Xeon), summing to 4.3 min.", "Together these used 17 vCPU-hours."]}}